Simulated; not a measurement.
{"formula": "AgZn3InS5", "space_group": "P1", "property": "refractive index and optical absorption", "method": {"name": "r²SCAN by independent particles, moved to HSE06's gap, without excitons, local fields, phonons or spin–orbit coupling", "program": "dft", "known_error": "In our tests on 54 crystals with direct gaps over 1.2 eV, it missed the refractive index measured below the gap by 3% on average, while Abbe numbers were about a quarter too high, and absorption near the edge was often only half the measured."}, "notes": ["The onsets share the error of HSE06's gap. In our tests on 80 compounds of Cu or Ag, HSE06 missed the measured gap by 0.35 eV on average, and was usually too narrow.", "The remaining notes are on the crystal's structure and ground state.", "r²SCAN puts Cu's and Ag's filled d levels too high, so such a compound's gap is typically 0.6 to 1.1 eV too narrow, and can close."], "structure": {"cell": {"a": 6.433, "b": 6.788, "c": 10.397, "alpha": 70.84, "beta": 89.95, "gamma": 89.91}, "sites": [["Ag", "1a", 0, 0, 0], ["Ag", "1a", 0.498, 0.5224, 0.6046], ["Zn", "1a", 0.0013, 0.1942, 0.5921], ["Zn", "1a", 0.4951, 0.9396, 0.7926], ["Zn", "1a", 0.4966, 0.3366, 0.0077], ["Zn", "1a", 0.496, 0.1272, 0.4069], ["Zn", "1a", 0.9893, 0.3921, 0.2111], ["Zn", "1a", 0.9945, 0.8012, 0.4052], ["In", "1a", 0.4966, 0.7371, 0.1987], ["In", "1a", 0.9962, 0.603, 0.803], ["S", "1a", 0.3585, 0.8151, 0.3969], ["S", "1a", 0.3602, 0.1768, 0.5982], ["S", "1a", 0.3605, 0.3867, 0.2072], ["S", "1a", 0.3802, 0.6019, 0.8181], ["S", "1a", 0.3932, 0.0177, 0.9891], ["S", "1a", 0.8579, 0.9498, 0.785], ["S", "1a", 0.8591, 0.3456, 0.0143], ["S", "1a", 0.8622, 0.1266, 0.4004], ["S", "1a", 0.8807, 0.7168, 0.2165], ["S", "1a", 0.8926, 0.5239, 0.596]], "relaxed_in": "r²SCAN", "starting_structure": "a calculated one from the Materials Project"}, "values": {"refractive_index_at_long_wavelengths": 2.35, "electronic_permittivity": 5.52, "refractive_index_at_589_nm": 2.49, "refractive_index_at_589_nm_by_polarisation": {"at 28° from b": 2.49, "at 37° from c": 2.49, "at 24° from a": 2.5}, "birefringence_at_long_wavelengths": 0.015, "birefringence_at_589_nm": 0.014, "abbe_number": null, "onset_of_direct_absorption_at_1_per_μm_eV": 2.5, "onset_above_band_gap_eV": 0.09, "onset_of_direct_absorption_at_10_per_μm_eV": 3.72, "direct_absorption_at_589_nm_per_μm": 0, "efficiency_of_an_ideal_solar_cell_0.5_μm_thick_by_direct_absorption_percent": 12.4}, "measured": ["Measured on Zn3AgInS5 (phase not stated): refractive index 2.4 (at 639 nm, in the basal plane, 298 K).", "Measured on Zn3AgInS5 (phase not stated): refractive index 2.46 (at 532 nm, in the basal plane, 298 K)."], "ground_state": {"method": "r²SCAN", "program": "dft", "energy_above_hull_meV_per_atom": 15, "magnetic_order": "none"}, "notes_on_the_results": {"notes": ["Every transition is moved up by 0.67 eV, which makes the least direct gap 2.41 eV, as in HSE06. That is also its band gap.", "The transition across r²SCAN's least direct gap, at Γ, is allowed: its Kane energy 2|p|²/m is 2.07 eV, as a mean over polarisations. Another strong transition lies only 0.11 eV higher, and isn't counted.", "Some polarisation reaches 1 per μm at 2.43 eV, and at 2.56 eV all of them do, a spread of 0.13 eV. The first polarisation lies at 15° from b and the last at 16° from a, 89° apart.", "Up to 9 eV, the mean ε₂, smoothed, has peaks of 2.7 at 4.1 eV and 8.7 at 7.4 eV.", "The mean index rises by 0.1895 from 656 to 486 nm, for an Abbe number of 7.9, which doesn't count, since the crystal absorbs at or near those wavelengths.", "Sunlight (AM1.5G) offers 7.4 mA/cm² above the band gap of 2.41 eV, of which a film 500 nm thick on a mirror, with no reflection at its front, absorbs 6.4. With only the radiative loss of a perfect absorber with that gap, a film's efficiency would be 12.4%."]}, "run_times": {"this_property": ["HSE06 single point (20 atoms, 24 k-points): 32 s on 32 vCPUs (Intel Xeon).", "r²SCAN single point with independent-particle optics, 2 runs (20 atoms, 36 k-points): 17 s (1 k-point for the optics, 33 empty bands) and 9.1 min (81 empty bands) on 16 vCPUs (AMD EPYC).", "Together these used 2.8 vCPU-hours."]}}